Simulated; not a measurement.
{"formula": "LiBaB9O15", "space_group": "R3c", "property": "relaxed structure and formation energy", "method": {"name": "r²SCAN", "program": "dft", "known_error": "On oxides and halides in our tests, it missed measured formation enthalpies by 0.07 eV per atom and volumes by 1% on average. Its competing phases and elements may have used any of our builds. Put on one zero, their energies agreed within 0.13 meV per atom in nine of ten, but about one magnetic run in fifty ended in another state."}, "notes": ["The hull is built from a list of measured and predicted phases of these elements, in the same method. Most of those were relaxed by a learned potential and then loosely by DFT, which in a few left the potential's cell as it was.", "A label such as B1 counts that element's sites, in the structure's order.", "The formation energy is relative to bcc Li, bcc Ba, α-rhombohedral B and O₂ molecules.", "The gap in r²SCAN is typically 20 to 30% too narrow, by our tests."], "caution": "Some of these results are doubtful; see the notes after them.", "structure": {"cell": {"a": 10.996, "c": 17.075}, "sites": [["Li", "6a", 0, 0, -0.0285], ["Ba", "6a", 0, 0, 0.2096], ["B", "18b", 0.065, 0.4639, 0.0593], ["B", "18b", 0.0983, 0.3349, 0.7869], ["B", "18b", 0.1297, 0.3985, 0.1816], ["O", "18b", 0.0023, 0.1731, 0.4544], ["O", "18b", 0.0169, 0.2681, 0.1758], ["O", "18b", 0.0788, 0.3972, 0.3977], ["O", "18b", 0.1048, 0.5535, 0.4971], ["O", "18b", 0.2259, 0.111, 0.5767]], "relaxed_in": "r²SCAN", "before_relaxation": {"source": "a calculated one from the Materials Project", "space_group": "R3c", "cell": {"a": 11.082, "c": 17.066}, "sites": [["Li", "6a", 0, 0, 0], ["Ba", "6a", 0, 0, 0.2201], ["B", "18b", 0.0636, 0.4696, 0.0604], ["B", "18b", 0.097, 0.3429, 0.7857], ["B", "18b", 0.1331, 0.4045, 0.1818], ["O", "18b", 0.0176, 0.178, 0.4583], ["O", "18b", 0.0284, 0.2707, 0.1734], ["O", "18b", 0.0705, 0.3911, 0.3944], ["O", "18b", 0.099, 0.5398, 0.499], ["O", "18b", 0.2182, 0.109, 0.5765]]}}, "values": {"formation_energy_eV_per_atom": -2.704, "energy_above_hull_meV_per_atom": 0, "cohesive_energy_eV_per_atom": 6.63, "band_gap_eV": 6.25, "gap_is_direct": true, "least_direct_gap_eV": 6.25, "density_g_per_cm3": 2.68, "volume_Å3_per_atom": 11.46, "magnetic_order": "none", "dimensions_of_bonding": 3, "is_polar": true, "nearest_neighbours_Å": {"B–O": 1.35, "Li–O": 1.91, "Ba–O": 2.91}, "neighbours": {"Li": "3 O at 1.91 Å [LiO₃, with angles of 118°]", "Ba": "12 O at 2.91 to 3.13 Å", "B1 and B3": "3 O at 1.35 to 1.40 Å", "B2": "4 O (2 at 1.46, 1 at 1.47 and 1 at 1.48 Å)", "O1": "2 B at 1.40 Å (120° apart) and 1 Li at 1.91 Å", "O2, O3, O4 and O5": "2 B at 1.35 to 1.48 Å (119 to 123° apart) and 1 Ba at 2.91 to 3.13 Å"}, "lowest_mixture_of_other_formulas": [{"formula": "BaB8O13", "space_group": "P4_122", "share_of_atoms": 0.47, "formation_energy_eV_per_atom": -2.699}, {"formula": "Li3B7O12", "space_group": "P-1", "share_of_atoms": 0.282, "formation_energy_eV_per_atom": -2.594, "structure_is_from": "the Materials Project"}, {"formula": "Ba2B10O17", "space_group": "P-1", "share_of_atoms": 0.248, "formation_energy_eV_per_atom": -2.769, "structure_is_from": "the Materials Project"}], "energy_above_that_mixture_meV_per_atom": -17}, "measured": ["Measured at 290 K: a = 10.973 Å and c = 17.049 Å (Reshak et al., The Journal of Physical Chemistry B, 2013; COD 1516019). The relaxed volume is 0.6% larger. In the measured cell, the relaxed fractional coordinates put every atom within 0.09 Å of its measured place.", "Measured: volume 11.40 Å³/atom (290 K, diffraction).", "Measured: volume 11.54 Å³/atom (diffraction)."], "notes_on_the_results": {"notes": ["DFT reaches this structure both by itself and after a learned potential has taken the relaxation's first steps. No distortion of lower symmetry was looked for, except any that an order of spins or orbitals brings, so the crystal may be unstable against one.", "The crystal's relaxation moved far from the starting structure.", "Through its 3 O, Li shares corners with 6 B. Through its 12 O, Ba shares edges with 6 B, and corners with 12 B. Through their 3 O, B1 and B3 each share corners with 1 Li, 2 Ba and 3 B (B–O–B 119 to 123°). Through its 4 O, B2 shares edges with 2 Ba, and corners with 4 B (B–O–B 119 to 123°).", "Another structure of this formula, one from the Materials Project in space group R-3c, is level with the crystal, and has nearly the same volume.", "The relaxed crystal is itself among the listed phases, one from the Materials Project, and the Materials Project or the COD lists a sample in its space group.", "No moments survive from a start with parallel spins.", "The band gap is direct, at Γ."]}, "run_times": {"relaxation_and_ground_state": ["The learned potential PET-MAD, first guess at the structure, which DFT may not use (52 atoms): 18 s on 4 vCPUs (AMD EPYC).", "r²SCAN single point, 3 runs (52 atoms): from 18 s (3×3×3 k-mesh, spin-polarised) to 20 s (80 k-points) on 16 vCPUs (AMD EPYC), summing to 57 s.", "r²SCAN relaxation, 2 runs (52 atoms, 3×3×3 k-mesh): 20 s (6 steps) and 21 s (7 steps) on 16 vCPUs (AMD EPYC).", "r²SCAN single point with band energies, 2 runs (52 atoms, 3×3×3 k-mesh): 14 s (bands at 3 k-points) and 23 s (bands at 27 k-points) on 16 vCPUs (AMD EPYC).", "Together these used 37 vCPU-minutes."]}}